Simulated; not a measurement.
{"formula": "KAs", "space_group": "P2_12_12_1", "property": "band gap under pressure", "method": {"name": "r²SCAN+rVV10, from cells of slightly less and more volume with the shape and atoms relaxed, at 0 K", "program": "dft", "known_error": "In our tests of r²SCAN on nine mostly stiff crystals without moments, the gap's dE/d ln V was on average 1.0 eV from the measured one and its dE/dP 7 meV per GPa, though a soft crystal's error per GPa can be many times that."}, "caution": "The crystal's structure or ground state is in some doubt; see the notes after the results.", "structure": {"cell": {"a": 6.398, "b": 6.62, "c": 11.515}, "sites": [["K", "4a", 0.0962, 0.1072, 0.4172], ["K", "4a", 0.1714, 0.343, 0.7838], ["As", "4a", 0.0914, 0.5633, 0.5315], ["As", "4a", 0.1726, 0.1777, 0.1142]], "relaxed_in": "r²SCAN+rVV10", "starting_structure": "a measured one from the Crystallography Open Database"}, "values": {"gap_slope_with_pressure_meV_per_GPa": 57.1, "gap_slope_with_log_volume_eV": -1.14, "least_direct_gap_slope_with_log_volume_eV": -1.14, "hydrostatic_bulk_modulus_GPa": 20.0}, "ground_state": {"method": "r²SCAN+rVV10", "program": "dft", "energy_above_hull_meV_per_atom": 0, "band_gap_eV": 1.0, "magnetic_order": "none"}, "notes_on_the_results": {"notes": ["With 2% less and more volume (steps of 0.02 in ln V), and the shape and atoms relaxed, the pressure changes by +0.42 and −0.38 GPa, which is a bulk modulus of 20.0 GPa. Each 1% of volume changes a by 0.24%, b by 0.42% and c by 0.34%.", "The r²SCAN+rVV10 gap changes by +23 meV when squeezed and by −22 meV when stretched, so dE/d ln V is −1.14 eV and dE/dP is 57.1 meV per GPa.", "The gap stays direct, so the least direct gap has nearly the same slope.", "The remaining notes are on the crystal's structure and ground state.", "At its size, the gap in r²SCAN+rVV10 is typically 20 to 40% too narrow, by our tests, and can be under half the real one."]}, "run_times": {"this_property": ["r²SCAN+rVV10 relaxation in a fixed cell, 6 runs (16 atoms, 90 k-points): from 17 s (1 step) to 37 s (5 steps) on 16 vCPUs (AMD EPYC), summing to 2.6 min.", "r²SCAN+rVV10 single point with band energies, 3 runs (16 atoms, bands at 28 k-points): from 13 s (18 k-points) to 14 s (48 k-points) on 16 vCPUs (AMD EPYC), summing to 41 s.", "Together these used 53 vCPU-minutes."]}}